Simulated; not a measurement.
{"formula": "Li5Cr2V3O10", "space_group": "P-1", "property": "band gap", "method": {"name": "HSE06, without phonons or spin–orbit coupling", "program": "dft", "known_error": "In our tests on 44 magnetic insulators of 3d metals, HSE06 missed the measured gap, mostly an edge of absorption, by 0.7 eV on average, and was usually too wide."}, "notes": ["Whether the gap is direct is judged in the zone of the magnetic cell, which is twice as large as the crystal's primitive cell and folds its bands.", "Excitations within a partly filled d shell can absorb light far below this gap.", "The remaining notes are on the crystal's structure and ground state.", "r²SCAN+U can choose the wrong magnetic order, or give one to a crystal that really has none."], "values": {"band_gap_eV": 2.78, "gap_type": "indirect, but nearly direct", "least_direct_gap_eV": 2.8, "sizes_of_the_largest_moments_within_atomic_spheres_μB": {"Cr": 2.38, "V": 1.51}}, "structure": {"cell": {"a": 5.064, "b": 5.053, "c": 7.731, "alpha": 71.2, "beta": 71.16, "gamma": 80.18}, "sites": [["Li", "1a", 0, 0, 0], ["Li", "2i", 0.4847, 0.8804, 0.7293], ["Li", "2i", 0.4997, 0.2848, 0.9178], ["Cr", "2i", 0.0059, 0.4029, 0.19], ["V", "1h", 0.5, 0.5, 0.5], ["V", "2i", 0.0038, 0.8107, 0.39], ["O", "2i", 0.2314, 0.0507, 0.1635], ["O", "2i", 0.2307, 0.636, 0.9537], ["O", "2i", 0.2383, 0.8287, 0.556], ["O", "2i", 0.2359, 0.4442, 0.357], ["O", "2i", 0.2477, 0.2639, 0.7337]], "relaxed_in": "r²SCAN+U (U = 1 eV on Cr and 1 eV on V)", "starting_structure": "a calculated one from the Materials Project"}, "ground_state": {"method": "r²SCAN+U", "program": "dft", "energy_above_hull_meV_per_atom": 33, "band_gap_eV": 1.27, "magnetic_order": "antiferromagnetic"}, "run_times": {"this_property": ["HSE06 single point with band energies (40 atoms, 24 k-points, bands at 4 k-points, spin-polarised): 3.6 min on 16 vCPUs (AMD EPYC)."]}}